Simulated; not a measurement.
{"formula": "Ga2Se3", "space_group": "Cc", "property": "the gap's shift by zero-point motion and by warming, and its slope", "method": {"name": "the gap with temperature, starting from the crystal as relaxed in r²SCAN", "program": "VASP 6.6.1; our DFT code; the learned potential PET-OMAD; the learned potential PET-MAD", "settings": {"functional": "r2SCAN"}, "run_in": "r²SCAN", "by_quantity": ["band gap: r²SCAN's gap plus its shift to 300 K, by r²SCAN's harmonic phonons, and in part a learned potential's expansion of a structure that it relaxed and DFT didn't", "slope of the gap with temperature, zero-point shift of the gap: r²SCAN's harmonic phonons, and in part a learned potential's expansion of a structure that it relaxed and DFT didn't"], "in_general": "Second-order perturbation theory (Allen, Heine and Cardona, non-adiabatic) shifts the ground state's band edges by PBEsol's or r²SCAN's harmonic phonons, corrected for long polar waves. Thermal expansion comes from a learned potential, which relaxes the crystal itself, and its effect from the ground state's method. Anharmonicity, spin–orbit coupling and excitons are omitted. PBE's zero-point shifts mostly lie within 25% of measured ones (Miglio and others, 2020), and slopes are usually too gentle. A run that names no functional takes r²SCAN where the tool allows that for the crystal, and otherwise PBEsol. In our tests on 15 crystals, r²SCAN's zero-point shifts were 40% over measured ones at the median. PBEsol's shifts are ABINIT's or Quantum ESPRESSO 7.5's, with our own pseudopotentials. r²SCAN's are VASP's, from displaced supercells. Our scripts join the sums and work out α, the expansion, supercells' force constants and, outside ABINIT, the longest waves."}, "caution": "Some of these results are doubtful; see the notes after them.", "values": {"zero-point_shift_of_the_gap_with_r²SCAN's_phonons_in_meV": -94, "shift_of_the_gap_at_300_K_from_the_static_crystal's_with_r²SCAN's_phonons_in_meV": -250, "change_of_the_gap_with_temperature_near_300_K_with_r²SCAN's_phonons_in_meV/K": -0.689, "change_of_the_gap_with_temperature_near_300_K_at_a_fixed_lattice_with_r²SCAN's_phonons_in_meV/K": -0.611, "zero-point_shift_of_the_gap_at_a_fixed_lattice_with_r²SCAN's_phonons_in_meV": -87, "shift_of_the_gap_at_300_K_at_a_fixed_lattice_with_r²SCAN's_phonons_in_meV": -225, "band_gap_at_300_K_with_r²SCAN's_phonons_in_eV": 1.37, "Fröhlich_coupling_α_of_the_more_strongly_coupled_carrier_with_r²SCAN's_phonons": 0.9}, "structure": {"cell": {"a": 6.727, "b": 11.829, "c": 6.696, "beta": 108.6}, "sites": [["Ga", "4a", 0, 0.085, 0], ["Ga", "4a", 0.032, 0.2514, 0.5036], ["Se", "4a", 0.1342, 0.4146, 0.3631], ["Se", "4a", 0.145, 0.2565, 0.8898], ["Se", "4a", 0.1617, 0.0782, 0.3849]], "relaxed_in": "r²SCAN", "starting_structure": "a measured one from the Crystallography Open Database"}, "notes_on_the_results": {"notes": ["The gap with temperature, by the non-adiabatic theory of Allen, Heine and Cardona in VASP, with r²SCAN's electrons and harmonic phonons in the ground state's own cell. Between the ground state's band edges this calculation has a gap of 1.60 eV.", "At a fixed lattice, zero-point motion moves the valence edge (at Γ) by +46 meV and the conduction edge (at Γ) by −41, and so the gap by −87. At 300 K these are +108, −117 and −225 meV.", "For comparison, the long-range field of polar phonons alone would bind a hole by 25 meV (α = 0.93, with ⟨√m⟩² = 0.72 electron masses), and an electron by 12 meV (α = 0.49, with ⟨√m⟩² = 0.18 electron masses). That is Fröhlich's αħω, with ε∞ = 6.9, ε₀ = 10.5 and a mean polar phonon of 26 meV. The Born charges and ε∞ are by perturbation theory in our DFT code, with r²SCAN.", "The phonons' mean energy is 20 meV. The atoms' root mean square displacements along one axis at 0 and 300 K are, in pm: Ga 4.5 and 10.6; Se 4.5 and 10.9.", "The thermal expansion is by the quasi-harmonic approximation to first order, in the learned potential PET-OMAD, on a structure that the potential relaxed and DFT didn't. Put on the ground state's own cell, it changes the volume by +0.41% at 0 K and +1.34% at 300 K, by which temperature it has changed a by +0.54%, b by +0.36% and c by +0.47%. In r²SCAN that moves the gap by −7 and −25 meV, with a slope of −0.078 meV/K near 300 K. A second learned potential, PET-MAD, gives its own expansion, likewise of a structure that it relaxed, by which the gap in r²SCAN moves by −7 and −20 meV, with a slope of −0.059 meV/K. Such potentials' expansions are typically 10 to 20% off measurement, and they often err on which axis expands more.", "In all, the gap lies −94 meV from the static crystal's at 0 K, and −250 meV at 300 K. Near 300 K it changes by −0.689 meV/K: −0.611 by vibrations and −0.078 by expansion. With r²SCAN's static gap of 1.62 eV, that leaves 1.37 eV at 300 K.", "The phonons were calculated in one supercell, of 80 atoms and with one wave vector for its electrons, and interpolated to a mesh of 12×12×12, with a correction for longer polar waves. Halving that mesh moves the shifts at 0 and 300 K by 16 and 9 meV, and the slope by 0.03 meV/K. The interpolation has the atoms' dipoles but not their quadrupoles, which overstates the piezoelectric coupling to sound, and can steepen the gap's fall by a few hundredths of a meV/K."], "on_the_method": {"caveats": ["A second learned potential, PET-MAD, gives its own expansion, likewise of a structure that it relaxed, by which the gap in r²SCAN moves by −7 and −20 meV, with a slope of −0.059 meV/K. Such potentials' expansions are typically 10 to 20% off measurement, and they often err on which axis expands more."]}}, "run_times": {"this_calculation": ["Our DFT code, r²SCAN single point, 8 runs (10 atoms): from 19 s (4×4×4 k-mesh) to 34 s (180 k-points) on 4 vCPUs (AMD EPYC), summing to 3.9 min.", "Our DFT code, r²SCAN DFPT permittivity and Born charges with their ground state (10 atoms, 4×4×4 k-mesh, 6×6×6 k-mesh for the density and further k-points of its own for the field's response): 11 min on 4 vCPUs (Intel Xeon Platinum 8175M).", "The learned potential PET-OMAD, relaxation, and quasi-harmonic phonons in supercells (10-atom unit cell): 79 s on 4 vCPUs (AMD EPYC).", "Our DFT code, r²SCAN single point with band energies, 11 runs (10 atoms, 36 k-points): from 8 s (bands at 6 k-points) to 31 s (bands at 44 k-points) on 4 vCPUs, summing to 3.1 min.", "The learned potential PET-MAD, relaxation, and quasi-harmonic phonons in supercells (10-atom unit cell): 91 s on 4 vCPUs (AMD EPYC)."]}}